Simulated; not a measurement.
{"material": "amorphous SiO₂/largely crystalline HfO₂ with an oxide layer of 75% Li and 25% W", "family": "dipole layers between amorphous silica and largely crystalline hafnia", "design": {"dopant": "Li", "codopant": "W", "share": 25}, "added_cations_1e14_per_cm2": {"Li": 5.44, "W": 1.81}, "method": "Learned potentials made this structure. NEP89 quenched the two films, and PET-MAD relaxed them, and then, with every mass set to 25 u, melted the middle of the stack at 5000 K, held it at 3200 K for 4.5 ps, cooled it to 1400 K in 9 ps and then to 100 K, and relaxed it. r²SCAN at 500 eV (PAW, Γ point, dipole correction) then relaxed it for up to 12 steps, towards 0.12 eV/Å. Atoms tagged 0 stayed where the potentials put them, and those tagged 2 moved as one body. The undoped stacks' and crystalline oxides' values were calculated beforehand in the DFT code, with the same PAW files. A threshold shift is the vacuum step of a blank, which is the same stack with a layer of HfO₂, less this stack's.", "check_against_measurements": "This method missed its check: for six elements, differences between mean shifts were 0.32 V off, where 0.25 was allowed and predicting no change gives 0.44. That supports a large change's direction, and not its size. The other quantities are unchecked. No measured shift was compared for Li. No measured shift was compared for W.", "limits": "There is no silicon channel, gate metal or fixed charge, and the layer was put at the interface by hand. The potentials have no explicit long-range electrostatics. PET-MAD's energies favour large dipoles more than r²SCAN's do, so it probably exaggerates differences between layers. The slab's free faces can set its gap. The melt's height is fixed by an assumed volume for each oxide, which the added thickness mostly repeats.", "note": "This is one small glass. Its step scatters from glass to glass by 0.6 to 1.2 V, depending on the layer, so only the mean of many is a prediction. A state's shares are as the DFT code divides it among the atoms, and another division would give other shares.", "zero_of_the_shifts": "The blank only adds HfO₂ to HfO₂, which should shift nothing, yet its vacuum step lies 0.26 ± 0.05 V from that of the stack with no layer, for an unknown cause. So the zero of these shifts is unsure by about that much, and those from the blank were mostly more negative than the measured ones.", "threshold_shift_of_all_cells_V": {"mean": -0.741, "standard_error": 0.079, "cells": 127, "mean_from_the_stack_with_no_layer": -0.474}, "r2SCAN": {"vacuum_step_hafnia_less_silica_eV": 0.196, "slab_gap_eV": 3.08, "highest_filled_state_shares": {"O": 0.95, "Si": 0.0, "Hf": 0.05, "Li": 0.0, "W": 0.0}, "lowest_empty_state_shares": {"O": 0.37, "Si": 0.01, "Hf": 0.06, "Li": 0.01, "W": 0.55}, "threshold_shift_V": -1.788, "largest_force_left_eV_per_angstrom": 0.656, "dopants": {"Li": {"effective_coordination_number": 3.2, "oxygen_bond_angstrom": 1.96, "share_of_its_oxygens_on_Si": 0.5, "share_of_its_oxygens_on_Hf": 0.67}, "W": {"effective_coordination_number": 4.82, "oxygen_bond_angstrom": 1.855, "share_of_its_oxygens_on_Si": 0.27, "share_of_its_oxygens_on_Hf": 0.64}}, "Si_O_Si_bridges": 44, "oxygens_on_one_Si": 8, "O_O_bonds": 0}, "structure_from_the_learned_potentials": {"cell_angstrom": [10.5, 10.5, 28.0], "elements": "O O O Si O Si O Si O O O Si Si O Si O Si O O Si O O O Si Si O O O Si Si O Si O Si O Si O Si O Si O O Si O Si O O O O Si O O O O O O O O O O Si O Si O Si O O O O O Si O O O O O Hf O Hf Hf Hf Hf O O O O Hf O O Hf O O Hf O O Hf O O Hf O O O Hf O O O O Hf O Hf Hf O O O Hf O Hf O Hf O Hf O O Hf O O O O O O O O O O Hf Hf O Hf O Hf O O Hf O O Li O O Li Li O W Li O O O W Li O Li O", "tags": "00010110010111000001011011011100011010101001101101001010110000110101000111112111221121212222221222112111212122122211121211122221211211212212211211111111111111111", "positions_angstrom": [[5.747, 2.725, 7.556], [1.735, 3.892, 5.587], [0.318, 4.396, 7.734], [6.051, 3.286, 9.039], [6.294, 5.914, 7.416], [3.766, 4.676, 10.561], [2.569, 4.604, 9.416], [0.259, 4.372, 6.107], [9.318, 0.576, 5.326], [7.676, 5.853, 13.653], [5.131, 6.697, 5.32], [9.524, 8.744, 11.238], [1.04, 4.932, 9.152], [3.48, 3.6, 11.673], [8.843, 1.992, 5.986], [10.344, 5.91, 5.703], [7.461, 5.685, 8.518], [9.013, 8.357, 5.966], [1.593, 8.544, 7.69], [6.723, 8.01, 10.468], [6.5, 4.325, 5.365], [5.63, 8.862, 9.604], [9.766, 10.151, 12.031], [5.953, 2.95, 5.967], [1.427, 8.066, 9.243], [6.102, 7.918, 11.936], [3.918, 0.04, 8.553], [0.165, 4.194, 10.334], [8.774, 7.091, 13.803], [4.2, 8.941, 8.897], [9.634, 3.344, 5.496], [9.035, 6.769, 6.168], [1.346, 0.962, 8.358], [0.032, 3.842, 11.993], [4.055, 6.217, 11.099], [6.416, 5.857, 5.787], [0.285, 8.716, 10.189], [2.049, 9.017, 6.207], [6.226, 2.125, 10.114], [10.226, 0.905, 8.389], [7.113, 6.549, 9.825], [4.352, 7.884, 7.659], [3.193, 3.701, 6.316], [0.953, 6.531, 9.178], [7.736, 4.29, 13.21], [0.735, 9.336, 5.35], [2.922, 8.445, 9.835], [6.502, 3.675, 12.321], [9.304, 1.963, 7.555], [6.401, 2.124, 11.756], [8.743, 6.346, 7.74], [9.842, 10.011, 7.662], [9.338, 7.535, 12.288], [4.4, 3.028, 5.402], [8.118, 8.868, 10.426], [3.531, 5.275, 6.796], [5.04, 4.385, 9.564], [1.023, 4.44, 13.08], [7.236, 1.981, 5.651], [2.794, 10.474, 6.315], [9.833, 9.723, 6.062], [7.792, 6.409, 5.212], [9.442, 1.136, 11.51], [0.031, 2.194, 12.083], [3.943, 6.858, 6.423], [9.655, 1.222, 9.866], [7.516, 4.09, 8.835], [8.253, 8.41, 14.582], [2.828, 7.73, 5.609], [3.059, 2.506, 7.438], [2.815, 0.906, 7.667], [7.922, 1.496, 11.884], [9.352, 0.097, 18.209], [0.822, 4.868, 16.48], [2.839, 1.46, 13.96], [4.096, 9.208, 13.116], [0.553, 5.53, 22.357], [5.558, 2.014, 15.269], [1.27, 5.753, 14.789], [0.498, 1.3, 18.574], [2.304, 8.194, 21.253], [7.552, 5.531, 22.357], [5.868, 2.582, 19.183], [0.989, 2.011, 16.784], [7.554, 6.783, 20.774], [5.652, 0.106, 18.713], [9.302, 8.194, 21.256], [5.97, 5.34, 18.697], [7.551, 4.059, 20.97], [5.799, 2.943, 21.259], [0.552, 9.309, 20.97], [9.301, 4.383, 22.785], [7.554, 0.278, 22.363], [7.55, 1.532, 20.782], [2.299, 0.09, 18.413], [0.552, 0.278, 22.364], [5.807, 9.631, 22.785], [2.302, 4.381, 22.787], [4.472, 0.524, 14.346], [4.036, 2.505, 17.235], [7.555, 9.312, 20.966], [7.214, 0.151, 16.764], [2.197, 3.609, 17.056], [4.952, 6.659, 13.892], [5.797, 1.575, 22.736], [10.018, 6.54, 14.614], [2.3, 6.823, 22.725], [4.28, 5.909, 15.647], [5.802, 6.826, 22.727], [4.051, 5.53, 22.355], [5.677, 3.795, 17.485], [4.049, 4.057, 20.967], [9.3, 9.63, 22.788], [9.304, 1.573, 22.736], [9.068, 9.46, 16.363], [2.677, 7.872, 18.766], [4.339, 6.565, 18.761], [2.3, 1.571, 22.738], [5.966, 9.074, 17.435], [5.8, 4.385, 22.781], [3.956, 1.209, 18.722], [2.17, 2.744, 19.066], [6.735, 0.21, 14.231], [2.3, 2.94, 21.262], [0.552, 6.782, 20.772], [4.052, 6.783, 20.772], [2.305, 9.628, 22.783], [4.75, 7.477, 16.924], [9.305, 6.824, 22.729], [9.109, 0.769, 15.278], [5.744, 8.022, 19.176], [0.552, 1.53, 20.78], [7.391, 2.613, 17.028], [7.799, 8.247, 17.41], [9.3, 2.943, 21.261], [2.449, 8.8, 17.007], [4.049, 1.532, 20.78], [5.805, 8.194, 21.253], [2.965, 4.443, 15.107], [4.054, 0.278, 22.363], [4.057, 9.31, 20.969], [9.316, 2.482, 19.133], [7.647, 1.356, 18.624], [0.552, 4.058, 20.97], [3.666, 5.059, 17.569], [2.816, 3.474, 13.466], [0.559, 9.198, 16.51], [9.002, 4.276, 12.197], [9.221, 3.27, 9.165], [6.902, 9.078, 13.374], [7.938, 3.13, 14.367], [4.081, 7.461, 12.581], [7.275, 6.725, 18.839], [5.218, 1.291, 12.426], [5.889, 4.873, 15.857], [2.44, 7.147, 15.754], [7.388, 1.563, 15.286], [1.112, 1.323, 14.967], [4.112, 9.937, 16.204], [3.451, 1.788, 11.995], [2.453, 6.991, 13.081]]}, "structure_after_r2SCAN": {"cell_angstrom": [10.5, 10.5, 28.0], "elements": "O O O Si O Si O Si O O O Si Si O Si O Si O O Si O O O Si Si O O O Si Si O Si O Si O Si O Si O Si O O Si O Si O O O O Si O O O O O O O O O O Si O Si O Si O O O O O Si O O O O O Hf O Hf Hf Hf Hf O O O O Hf O O Hf O O Hf O O Hf O O Hf O O O Hf O O O O Hf O Hf Hf O O O Hf O Hf O Hf O Hf O O Hf O O O O O O O O O O Hf Hf O Hf O Hf O O Hf O O Li O O Li Li O W Li O O O W Li O Li O", "tags": "00010110010111000001011011011100011010101001101101001010110000110101000111112111221121212222221222112111212122122211121211122221211211212212211211111111111111111", "positions_angstrom": [[5.747, 2.725, 7.556], [1.735, 3.892, 5.587], [0.318, 4.396, 7.734], [6.092, 3.242, 9.039], [6.294, 5.914, 7.416], [3.738, 4.568, 10.508], [2.609, 4.468, 9.302], [0.259, 4.372, 6.107], [9.318, 0.576, 5.326], [7.965, 5.555, 13.642], [5.131, 6.697, 5.32], [9.601, 8.64, 11.249], [1.097, 4.882, 9.115], [3.402, 3.464, 11.586], [8.843, 1.992, 5.986], [10.344, 5.91, 5.703], [7.461, 5.685, 8.518], [9.013, 8.357, 5.966], [1.593, 8.544, 7.69], [6.76, 8.016, 10.407], [6.5, 4.325, 5.365], [5.726, 8.904, 9.5], [9.88, 10.057, 12.007], [5.953, 2.95, 5.967], [1.492, 8.028, 9.24], [6.036, 7.822, 11.794], [3.918, 0.04, 8.553], [0.236, 4.139, 10.283], [8.852, 6.921, 13.738], [4.25, 8.956, 8.88], [9.634, 3.344, 5.496], [9.035, 6.769, 6.168], [1.346, 0.962, 8.358], [-0.002, 3.767, 11.9], [3.963, 6.118, 10.967], [6.416, 5.857, 5.787], [0.321, 8.642, 10.156], [2.049, 9.017, 6.207], [6.319, 2.036, 10.046], [10.226, 0.905, 8.389], [7.134, 6.545, 9.808], [4.352, 7.884, 7.659], [3.193, 3.701, 6.316], [1.084, 6.481, 9.156], [7.835, 4.024, 13.121], [0.735, 9.336, 5.35], [2.988, 8.443, 9.83], [6.509, 3.477, 12.341], [9.304, 1.963, 7.555], [6.468, 1.966, 11.688], [8.743, 6.346, 7.74], [9.842, 10.011, 7.662], [9.465, 7.38, 12.25], [4.4, 3.028, 5.402], [8.18, 8.812, 10.472], [3.531, 5.275, 6.796], [5.071, 4.297, 9.601], [0.826, 4.475, 13.039], [7.236, 1.981, 5.651], [2.794, 10.474, 6.315], [9.833, 9.723, 6.062], [7.792, 6.409, 5.212], [9.526, 1.039, 11.5], [0.107, 2.121, 12.053], [3.943, 6.858, 6.423], [9.69, 1.185, 9.863], [7.516, 4.09, 8.835], [8.059, 8.146, 14.385], [2.828, 7.73, 5.609], [3.059, 2.506, 7.438], [2.815, 0.906, 7.667], [7.991, 1.363, 11.788], [9.62, -0.488, 17.901], [0.81, 4.451, 16.512], [2.987, 1.235, 13.844], [4.329, 9.076, 13.181], [0.915, 4.92, 21.942], [5.973, 1.677, 15.172], [1.139, 5.448, 14.917], [0.816, 0.648, 18.211], [2.666, 7.584, 20.837], [7.914, 4.92, 21.942], [6.154, 2.037, 18.693], [1.221, 1.529, 16.481], [7.916, 6.173, 20.358], [6.041, -0.457, 18.353], [9.664, 7.584, 20.84], [6.264, 4.795, 18.066], [7.913, 3.449, 20.554], [6.162, 2.333, 20.844], [0.914, 8.699, 20.554], [9.663, 3.772, 22.369], [7.916, -0.332, 21.948], [7.912, 0.922, 20.366], [2.653, -0.431, 18.178], [0.914, -0.333, 21.948], [6.169, 9.021, 22.37], [2.664, 3.77, 22.372], [4.641, 0.382, 14.26], [4.22, 2.096, 16.837], [7.917, 8.701, 20.551], [7.577, -0.329, 16.372], [2.333, 3.157, 16.875], [4.715, 6.373, 13.61], [6.159, 0.965, 22.32], [10.073, 6.743, 14.761], [2.663, 6.213, 22.31], [4.282, 5.462, 15.352], [6.164, 6.216, 22.312], [4.413, 4.92, 21.94], [6.013, 3.188, 16.9], [4.411, 3.447, 20.552], [9.662, 9.019, 22.372], [9.666, 0.963, 22.32], [9.409, 8.928, 16.064], [3.001, 7.367, 18.477], [4.682, 6.034, 18.369], [2.662, 0.96, 22.323], [6.351, 8.529, 17.069], [6.162, 3.775, 22.366], [4.35, 0.687, 18.258], [2.484, 2.197, 18.712], [7.012, -0.012, 13.844], [2.662, 2.33, 20.847], [0.914, 6.172, 20.357], [4.415, 6.173, 20.357], [2.667, 9.018, 22.367], [4.924, 7.09, 16.518], [9.667, 6.214, 22.314], [9.512, 0.325, 14.922], [6.123, 7.438, 18.752], [0.914, 0.92, 20.365], [7.868, 2.169, 16.682], [8.182, 7.731, 17.109], [9.662, 2.332, 20.846], [2.795, 8.405, 16.8], [4.411, 0.921, 20.365], [6.167, 7.584, 20.838], [2.814, 4.125, 14.891], [4.416, -0.332, 21.948], [4.419, 8.7, 20.554], [9.685, 1.903, 18.742], [7.999, 0.842, 18.252], [0.914, 3.447, 20.555], [3.737, 4.677, 17.249], [2.658, 3.202, 13.322], [0.932, 8.961, 16.297], [8.919, 4.064, 11.891], [9.163, 3.244, 9.345], [6.66, 8.768, 13.299], [8.28, 2.808, 14.127], [4.02, 7.426, 12.401], [7.661, 6.096, 18.414], [5.277, 1.115, 12.296], [5.873, 4.383, 15.32], [2.489, 6.756, 15.523], [7.828, 1.122, 14.96], [1.178, 0.74, 14.775], [4.395, 9.694, 16.092], [3.535, 1.633, 11.935], [2.326, 7.337, 12.683]]}, "run_times": ["melt and quench of 2 cells with the learned potential PET-MAD, 64 runs (161 atoms): 2,930 to 5,419 s each on 4 vCPUs (AMD EPYC, Intel Xeon).", "r²SCAN relaxation, 127 runs (161 atoms): 95 to 744 s each on 16 vCPUs (AMD EPYC, Intel Xeon).", "HSE06 single point, 4 runs (161 atoms): 447 to 603 s each on 16 vCPUs (AMD EPYC, Intel Xeon)."]}